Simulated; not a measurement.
{"property": "formation energy and charge levels of a defect in a 2D semiconductor or insulator", "host": "monolayer InSe (GaSe type)", "formula": "InSe", "defect": "Re on a site of Se", "symbol": "Re_Se", "series": ["Atoms on a site of Se, in monolayer InSe, with what is put in changing", "Monolayers with Re on the site of an anion, with the host changing"], "method": "Plane-wave PAW DFT in our DFT code, on a free-standing monolayer that repeats only in its plane, with no symmetry and no vibrations. r²SCAN+rVV10 made 144 rough relaxations in a cell of 36 sites at one k-point, from different sites, remade bonds, random moves and net spins, and from the lowest neutral shapes among 120 relaxations in a learned potential. The search had no starts from the learned potential PET-MAD. In 3,051 other cases its starts gave a neutral form over 0.1 eV (4% of a typical gap) below the other first starts' in 1.0%, and such a form of another defect in 2.4%. That test covered only neutral states. r²SCAN+rVV10 relaxed the lowest few at each charge in the main cell of 144 sites at Γ, and HSE06, which has no dispersion here, relaxed the lowest few of those, and each charge's shape at the next. r²SCAN+rVV10 also tried HSE06's lowest. rev-vdW-DF2 relaxed only r²SCAN+rVV10's lowest, or failing that HSE06's. Each of these three functionals has its own lattice, which is held. Forces were brought under 0.025 eV/Å. The charges from −2 to +2 were tried. The screened hybrid is a single point on HSE06's structure. It is r²SCAN with a share of exact exchange that follows the sheet's calculated screening, from 14% at short range to 100% at long range. Spin–orbit coupling is only in the values that name it, which are single points with any moment along the normal. Each listed charge's lowest state in the main cell was tested by our DFT code's search for lower electronic states. A charged cell is corrected to a lone defect by our own form of the dielectric-slab correction (after Komsa and others, Phys. Rev. X 4, 031044), with r²SCAN+rVV10's static polarisabilities and the far atoms' potentials.", "lab_check_and_known_error": "This kind missed its lab check for levels, sites and ionisation energies, and passed it for the type of doping. The levels were measured by tunnelling in Mo and W dichalcogenides on substrates, while these sheets are free, and are themselves uncertain by 0.1 to 0.35 eV. With spin–orbit shifts added, HSE06's one-electron levels missed 21 measured depths by 0.30 eV on average (14% of the gap, against a mark of 10%), mostly by being shallower, and ordered 87% of clearly different pairs rightly. Its charge transition levels missed 12 by 0.29 eV (15%), the screened hybrid's by 0.27 (14%), and both ordered only 55% rightly. HSE06 had the measured type of doping in 24 of 26 cases, and the site, shape or spin in 10 of 14, some of them measured on thicker crystals, and two hosts' ionisation energies missed by 3% on average. Before doubtful measurements were set aside those were 25 of 29, 10 of 15 and, for three hosts, 6%. No formation energy was checked against a measurement. In r²SCAN+rVV10, and mostly in Mo and W dichalcogenides, a cell about twice as large moved formation energies and levels by 0.02 eV on average (under 1% of the mean energy or gap), though a shallow carrier's can move by 0.2. In that functional VASP repeated 49 formation energies to 0.02 eV on average (0.7% of their mean size), and 99 levels to under 0.01 eV (0.3% of the gap). In 59 cases from across this kind, a search with three times the starts found an HSE06 state that was over 0.1 eV lower (4% of a typical gap) at 10 of 195 charges, by up to 0.85 eV, though at none in a Mo or W dichalcogenide.", "definitions": "A defect counts as named while its guests stay near their sites and no other atom leaves its own by most of a bond. Other defects of the same atoms, such as swaps, weren't searched in full. Charge transition levels are thermodynamic, between the lowest shapes and spins found at each charge, and include the weakly screened energy of charging a sheet in vacuum. Of the band gaps, only the screened hybrid's and G₀W₀'s have that energy too, so a level just beyond another method's edge (a negative depth) can be inside a free sheet's gap. The screened hybrid's depths can be a few tenths of an eV too large, as its gap is mostly wider than G₀W₀'s and lacks spin–orbit coupling. A substrate or a dielectric would narrow the gap, and make donors and acceptors shallower. A carrier spreads over the cell if its mean weight on the outer half of the atoms is over 60% of that on all. A charge that is only such a carrier isn't counted, and a method that doesn't hold a charge has no value for its levels. A defect that is positive at mid-gap acts as a donor, and one that is negative as an acceptor, while a neutral one may still be a deep trap. There two charges are given where a level lies within 0.1 eV, and a neutral defect's spread carrier counts as given up. The screening length is 2π times the in-plane polarisability. One-electron levels are Kohn–Sham eigenvalues above that method's valence band, aligned by the far atoms with no charge correction. They're among the ten bands on either side of the last filled one, less those that spread over the cell. Without spin or spin–orbit coupling each holds two electrons. HSE06's solid reservoirs have r²SCAN+rVV10's cells, which are scaled to its own minimum unless they hold layers, chains or molecules. In a limit that is rich in one of the host's elements, the monolayer sets the other's, and no further compound is considered. A method in which the monolayer is unstable against its elements has no such limits. Heights count from the bent sheet, and nearest atoms are in Å from the defect's middle, with z along the normal. Moments are Hirshfeld's. A small v is a vacancy.", "notes": ["HSE06 suits metals poorly, so its formation energies that rest on metallic Re are less sure, though the levels don't rest on that. In HSE06, r²SCAN+rVV10 and rev-vdW-DF2 that metal has a cohesion of about 6.8, 8.0 and 8.1 eV an atom.", "Re_Se(+1) is counted, in r²SCAN+rVV10 and the runs that start from it, with another shape. There: One Re lies 1.22 Å from the sheet's middle plane, in a hollow, with 5 In at 2.55 (×2), 2.80 (×2) and 3.41 Å and 2 Se at 2.59 Å. A site of Se is empty, and around it In–In is 3.23 (×2) and 4.21 Å, against 4.01 Å in the perfect sheet. Of the host's atoms, these have drawn together: In–In from 4.01 to 3.14 Å and In–In from 4.01 to 3.23 Å (×2). Of the host's atoms, these have drawn apart: In–In from 2.78 to 3.30 Å (×2). The sheet bends by 0.2 Å across the cell.", "Re_Se(-1) ended with another shape in rev-vdW-DF2 than it started with.", "In r²SCAN+rVV10 the level to the charge +2 lies well inside the valence band, and isn't listed.", "In r²SCAN+rVV10 the level to the charge -2 lies well inside the conduction band, and isn't listed."], "host_values": {"lattice_constants_Å": {"HSE06": [4.039], "r²SCAN+rVV10": [4.007], "rev-vdW-DF2": [4.049]}, "bonds_in_HSE06_Å": {"In–Se": [2.65], "In–In": [2.8]}, "band_gap_eV": {"HSE06": 2.27, "screened hybrid": 3.18, "r²SCAN+rVV10": 2.07, "rev-vdW-DF2": 1.46, "r²SCAN+rVV10 with spin–orbit coupling": 2.05, "G₀W₀ from r²SCAN, on HSE06's structure": 3.02}, "valence_band_from_the_vacuum_eV": {"HSE06": -6.43, "screened hybrid": -6.95, "r²SCAN+rVV10": -6.27, "rev-vdW-DF2": -6.16, "r²SCAN+rVV10 with spin–orbit coupling": -6.24}, "static_screening_length_in_r²SCAN+rVV10_Å": 40.1, "carriers_trapped_by_the_perfect_sheet": {"about": "In the same cells and methods, the sheet with no defect was searched for a pair of holes or of electrons that traps itself, from joined atoms and broken bonds, and in HSE06 for a single carrier, from a few distortions. A positive depth means that they are lower trapped than in the band, and a negative one that the state is metastable. No barrier to trapping was calculated, and none of this was checked against a measurement.", "states": [{"carriers": "a hole", "structure_in_HSE06": "No bond is made or broken. The largest moment is 0.09 μB, on Se.", "transition": "(+1/0)", "above_the_valence_band_eV": {"HSE06": -0.24, "screened hybrid": 0.2}}, {"carriers": "two holes", "structure_in_HSE06": "One In lies 1.09 Å outwards from a site of In, with 3 Se at 2.52 Å. One In lies 1.09 Å outwards from a site of In, with 3 Se at 2.52 Å. Those two sites are 2.80 Å apart, one above the other.", "transition": "(+2/0)", "above_the_valence_band_eV": {"HSE06": -0.41, "screened hybrid": -0.05, "r²SCAN+rVV10": -0.74}}]}, "formation_energy_eV_per_formula_unit": {"HSE06": -1.29, "r²SCAN+rVV10": -1.2, "rev-vdW-DF2": -0.89}}, "formation_energy_when_neutral_eV": {"from hcp Re and solid Se (P3_121)": {"HSE06": 6.28, "r²SCAN+rVV10": 6.5, "rev-vdW-DF2": 5.9}, "on the two limits": "They are lower bounds, since a guest's own compounds with the host's elements may form first, which can raise them by several eV.", "In-rich, with Re from hcp Re": {"HSE06": 4.99, "r²SCAN+rVV10": 5.3, "rev-vdW-DF2": 5.01}, "Se-rich, with Re from hcp Re": {"HSE06": 6.28, "r²SCAN+rVV10": 6.5, "rev-vdW-DF2": 5.9}}, "charge_with_the_Fermi_level_at_mid_gap": {"HSE06": "0", "screened hybrid": "0", "r²SCAN+rVV10": "0", "rev-vdW-DF2": "+1 or 0"}, "charges_stable_within_the_gap": {"HSE06": [1, 0, -1], "screened hybrid": [1, 0, -1]}, "charge_transition_levels": [{"transition": "(+1/0)", "caution": "Some of these results are doubtful; see the notes after them.", "from_the_vacuum_eV": {"HSE06": -5.47, "screened hybrid": -5.55, "r²SCAN+rVV10": -5.48, "rev-vdW-DF2": -5.43, "r²SCAN+rVV10 with spin–orbit coupling": -5.46}, "above_the_valence_band_eV": {"HSE06": 0.97, "screened hybrid": 1.39, "r²SCAN+rVV10": 0.79, "rev-vdW-DF2": 0.72, "r²SCAN+rVV10 with spin–orbit coupling": 0.78}, "below_the_conduction_band_eV": {"HSE06": 1.3, "screened hybrid": 1.79, "r²SCAN+rVV10": 1.28, "rev-vdW-DF2": 0.74, "r²SCAN+rVV10 with spin–orbit coupling": 1.27}, "notes_on_the_results": {"caution": ["At the charge +1, r²SCAN+rVV10 has another shape or spin than HSE06, and rev-vdW-DF2 starts from that. At the charge +1 the same atoms were 0.3 eV lower as another defect, in r²SCAN+rVV10's rough search, though against the neutral state the counted one then gained most of that in the main cell."]}}, {"transition": "(0/-1)", "caution": "Some of these results are doubtful; see the notes after them.", "from_the_vacuum_eV": {"HSE06": -4.39, "screened hybrid": -4.4, "r²SCAN+rVV10": -4.44, "rev-vdW-DF2": -4.64, "r²SCAN+rVV10 with spin–orbit coupling": -4.44}, "above_the_valence_band_eV": {"HSE06": 2.05, "screened hybrid": 2.54, "r²SCAN+rVV10": 1.83, "rev-vdW-DF2": 1.52, "r²SCAN+rVV10 with spin–orbit coupling": 1.8}, "below_the_conduction_band_eV": {"HSE06": 0.22, "screened hybrid": 0.64, "r²SCAN+rVV10": 0.24, "rev-vdW-DF2": -0.06, "r²SCAN+rVV10 with spin–orbit coupling": 0.25}, "notes_on_the_results": {"caution": ["At the charge -1 the same atoms were 0.8 eV lower as another defect, in HSE06, which isn't counted."]}}], "agreement_of_the_methods": "HSE06, r²SCAN+rVV10 and rev-vdW-DF2 agree on the sign of the formation energy from the elements, and span 0.60 eV, or 9% of the largest. HSE06, screened hybrid, r²SCAN+rVV10 and rev-vdW-DF2 agree on its charge at mid-gap, though a level lies close to there. From the vacuum, the 4 functionals' (+1/0) levels span 0.12 eV, or 5% of HSE06's gap. From the vacuum, the 4 functionals' (0/-1) levels span 0.25 eV, or 11% of HSE06's gap.", "states": [{"charge": 1, "method": "HSE06", "net_spin_μB": 0, "structure": "One Re lies 1.19 Å from the sheet's middle plane, in a hollow, with 5 In at 2.55 (×2), 2.79 (×2) and 3.47 Å and 2 Se at 2.57 Å. A site of Se is empty, and around it In–In is 3.52 (×2) and 4.06 Å, against 4.04 Å in the perfect sheet. Of the host's atoms, these have drawn together: In–In from 4.04 to 3.16 Å. Of the host's atoms, these have drawn apart: In–In from 2.80 to 3.25 Å (×2). The sheet bends by 0.2 Å across the cell.", "Bader_charges_e": ["Re -0.10"], "one_electron_levels_in_the_gap_eV": {"HSE06": ["0.09 (×2): filled, 49% on Se, 33% on In, 18% on Re", "1.85: empty, 37% on Re, 33% on Se, 30% on In"], "r²SCAN+rVV10 with spin–orbit coupling": ["0.08 (×2): filled", "0.20 (×2): filled", "1.38 (×2): empty"]}, "charge_correction_eV": 0.68, "nearest_atoms": ["Re 0.00 0.83 1.07", "In -2.03 -0.47 1.90", "In 2.03 -0.47 1.90", "Se 1.65 2.53 2.07", "Se -1.65 2.53 2.07", "In -1.58 0.42 -1.19", "In 1.58 0.42 -1.19", "In 0.00 -3.19 0.96", "In 0.00 4.30 1.01", "Se 1.90 -4.21 2.53", "Se -1.90 -4.21 2.53"], "next_states_found": [{"higher_by_eV": {"HSE06": 0.74}, "net_spin_μB": 2, "structure": "One In lies 0.99 Å outwards and 0.99 Å sideways from a site of In, with 1 Se at 2.48 Å, 1 Re at 2.56 Å and 1 In at 3.33 Å. From it, that site's other neighbours are 1 Se at 3.22 Å and 1 In at 3.59 Å. One Re lies 1.75 Å from the sheet's middle plane, in a hollow, with 2 Se at 2.45 and 2.58 Å and 5 In at 2.56, 2.75, 2.82, 3.23 and 3.42 Å. A site of Se is empty, and around it In–In is 3.26 Å, against 4.04 Å in the perfect sheet. Those two sites are 2.65 Å apart. Of the host's atoms, these have drawn together: In–In from 4.04 to 3.26 Å. The sheet bends by 0.4 Å across the cell."}]}, {"charge": 0, "method": "HSE06", "net_spin_μB": 1, "structure": "One In lies 0.85 Å outwards and 0.77 Å sideways from a site of In, with 2 Se at 2.51 and 2.90 Å, 1 Re at 2.56 Å and 1 In at 3.21 Å. From it, that site's other neighbours are 1 In at 3.52 Å. One In lies 0.85 Å outwards and 0.77 Å sideways from a site of In, with 2 Se at 2.51 and 2.90 Å, 1 Re at 2.56 Å and 1 In at 3.21 Å. From it, that site's other neighbours are 1 In at 3.52 Å. One Re lies 1.20 Å from the sheet's middle plane, in a hollow, with 6 In at 2.56 (×2), 2.79 (×2), 3.11 and 3.48 Å and 2 Se at 2.75 Å. A site of Se is empty. Of the host's atoms, these have drawn together: In–In from 4.04 to 3.15 Å. The sheet bends by 0.2 Å across the cell.", "largest_moments_μB": ["Re 0.84"], "Bader_charges_e": ["In +0.66", "In +0.66", "Re -0.23"], "one_electron_levels_in_the_gap_eV": {"HSE06": ["0.08: up, filled, 64% on Se, 33% on In", "0.39: up, filled, 40% on In, 38% on Se, 22% on Re", "0.78: up, filled, 39% on Se, 32% on In, 28% on Re", "0.11: down, filled, 62% on Se, 33% on In", "0.17: down, filled, 42% on Se, 31% on Re, 27% on In", "0.54: down, filled, 40% on In, 33% on Se, 27% on Re", "2.16: down, empty, 40% on Se, 37% on In, 23% on Re"], "r²SCAN+rVV10 with spin–orbit coupling": ["0.04: filled", "0.07: filled", "0.11: filled", "0.28: filled", "0.45: filled", "0.51: filled", "0.83: filled", "1.75: empty"]}, "nearest_atoms": ["In -2.07 -0.16 2.21", "In 2.07 -0.16 2.21", "Re 0.00 0.87 1.11", "Se -1.69 2.72 2.23", "Se 1.69 2.72 2.23", "In 0.00 -2.23 0.88", "Se 4.38 -0.79 2.93", "Se -4.38 -0.79 2.93", "In -1.57 0.64 -1.19", "In 1.57 0.64 -1.19", "In 0.00 4.35 1.03", "Se 1.84 -3.76 2.40", "Se -1.84 -3.76 2.40", "In 4.15 -3.01 1.39", "In -4.15 -3.01 1.39", "In 3.94 3.96 1.27", "In -3.94 3.96 1.27"], "next_states_found": [{"higher_by_eV": {"HSE06": 0.27}, "net_spin_μB": 1, "structure": "One In lies 1.00 Å outwards and 0.96 Å sideways from a site of In, with 1 Se at 2.48 Å, 1 Re at 2.51 Å and 1 In at 3.26 Å. From it, that site's other neighbours are 1 Se at 3.17 Å and 1 In at 3.56 Å. One Re lies 1.79 Å from the sheet's middle plane, in a hollow, with 5 In at 2.51, 2.73 (×2), 2.96 and 3.50 Å and 2 Se at 2.57 and 2.68 Å. A site of Se is empty, and around it In–In is 3.24 Å, against 4.04 Å in the perfect sheet. Those two sites are 2.65 Å apart. Of the host's atoms, these have drawn together: In–In from 4.04 to 3.24 Å. The sheet bends by 0.4 Å across the cell."}, {"higher_by_eV": {"HSE06": 0.42}, "net_spin_μB": 3, "structure": "One Re lies 1.20 Å sideways from a site of Se, with 3 In at 2.68 (×2) and 2.87 Å and 2 Se at 2.74 Å. Around a taken site of Se, In–In has closed from 4.04 to 3.38 Å and In–In has closed from 4.04 to 3.39 Å. The sheet bends by 0.2 Å across the cell."}]}, {"charge": -1, "method": "HSE06", "net_spin_μB": 0, "structure": "One In lies 1.00 Å outwards and 0.68 Å sideways from a site of In, with 2 Se at 2.53 and 2.82 Å, 1 Re at 2.56 Å and 1 In at 3.22 Å. From it, that site's other neighbours are 1 In at 3.62 Å. One In lies 0.99 Å outwards and 0.68 Å sideways from a site of In, with 2 Se at 2.53 and 2.82 Å, 1 Re at 2.56 Å and 1 In at 3.22 Å. From it, that site's other neighbours are 1 In at 3.61 Å. One Re lies 1.23 Å from the sheet's middle plane, in a hollow, with 6 In at 2.56 (×2), 2.76 (×2), 2.91 and 3.01 Å and 2 Se at 2.91 Å. A site of Se is empty. Of the host's atoms, these have drawn together: In–In from 4.04 to 3.10 Å. The sheet bends by 0.2 Å across the cell.", "Bader_charges_e": ["In +0.65", "In +0.65", "Re -0.43"], "one_electron_levels_in_the_gap_eV": {"HSE06": ["0.11: filled, 63% on Se, 33% on In", "0.30: filled, 43% on Se, 31% on Re, 26% on In", "0.71: filled, 42% on In, 32% on Se, 25% on Re", "1.09: filled, 42% on Re, 30% on In, 27% on Se"], "r²SCAN+rVV10 with spin–orbit coupling": ["0.05 (×4): filled", "0.12 (×2): filled", "0.41 (×2): filled", "0.71 (×2): filled", "1.15 (×2): filled"]}, "charge_correction_eV": 0.65, "nearest_atoms": ["In -2.05 -0.30 2.38", "In 2.06 -0.30 2.37", "Re 0.00 0.62 1.16", "In 0.00 -2.28 0.89", "Se -1.79 2.51 2.46", "Se 1.79 2.51 2.47", "Se 4.40 -1.02 2.99", "Se -4.40 -1.02 2.99", "In -1.55 0.47 -1.12", "In 1.55 0.48 -1.12", "In 0.00 3.61 0.83", "Se -1.82 -3.98 2.42", "Se 1.82 -3.98 2.42", "In 4.12 -3.21 1.43", "In -4.12 -3.21 1.43", "In 3.89 3.73 1.30", "In -3.89 3.73 1.30", "In -6.12 0.40 1.50", "In 6.12 0.40 1.50"], "next_states_found": [{"higher_by_eV": {"HSE06": 0.12}, "net_spin_μB": 0, "structure": "One In lies 0.97 Å outwards and 0.88 Å sideways from a site of In, with 2 Se at 2.49 and 3.10 Å, 1 Re at 2.50 Å and 1 In at 3.24 Å. From it, that site's other neighbours are 1 In at 3.52 Å. One Re lies 1.83 Å from the sheet's middle plane, in a hollow, with 5 In at 2.50, 2.66, 2.68, 2.83 and 3.35 Å and 2 Se at 2.65 and 2.68 Å. A site of Se is empty, and around it In–In is 3.14 Å, against 4.04 Å in the perfect sheet. Those two sites are 2.65 Å apart. Of the host's atoms, these have drawn together: In–In from 4.04 to 3.14 Å. The sheet bends by 0.4 Å across the cell."}, {"higher_by_eV": {"HSE06": 0.53}, "net_spin_μB": 2, "structure": "One Re lies 0.13 Å beyond the sheet's outer plane of atoms, in a hollow, with 3 In at 2.49 and 2.79 (×2) Å and 2 Se at 2.58 Å. A site of Se is empty, and around it In–In is 3.28, 3.59 and 3.62 Å, against 4.04 Å in the perfect sheet. Of the host's atoms, these have drawn apart: In–Se from 2.65 to 3.28 Å and In–Se from 2.65 to 3.36 Å. The sheet bends by 0.3 Å across the cell."}]}], "lowest_neutral_shapes_of_the_search": [{"method": "r²SCAN+rVV10, roughly, in the small cell", "above_the_lowest_eV": 0.0, "net_spin_μB": 1, "structure": "One In lies 1.12 Å outwards and 1.02 Å sideways from a site of In, with 2 Se at 2.47 and 3.03 Å, 1 Re at 2.51 Å and 1 In at 3.20 Å. From it, that site's other neighbours are 1 In at 3.65 Å. One Re lies 1.83 Å from the sheet's middle plane, in a hollow, with 5 In at 2.51, 2.68, 2.73, 2.91 and 3.32 Å and 2 Se at 2.62 and 2.69 Å. A site of Se is empty, and around it In–In is 3.26 Å, against 4.01 Å in the perfect sheet. Those two sites are 2.65 Å apart. Of the host's atoms, these have drawn together: In–In from 4.01 to 3.26 Å. The sheet bends by 0.2 Å across the cell."}, {"method": "r²SCAN+rVV10, roughly, in the small cell", "above_the_lowest_eV": 0.0, "net_spin_μB": 3, "structure": "One Re lies 0.21 Å outwards and 1.03 Å sideways from a site of Se, with 1 Se at 2.60 Å and 3 In at 2.66, 2.72 and 2.85 Å. Around a taken site of Se, In–In has closed from 4.01 to 3.39 Å."}, {"method": "r²SCAN+rVV10, roughly, in the small cell", "above_the_lowest_eV": 0.21, "net_spin_μB": 3, "structure": "One Re lies 0.36 Å outwards and 0.11 Å sideways from a site of Se, with 3 In at 2.73 Å."}, {"method": "r²SCAN+rVV10, roughly, in the small cell", "above_the_lowest_eV": 0.31, "net_spin_μB": 3, "structure": "One Re lies 0.12 Å outwards and 1.04 Å sideways from a site of Se, with 3 In at 2.68 (×2) and 2.81 Å and 2 Se at 2.95 Å. Around a taken site of Se, In–In has closed from 4.01 to 3.41 Å and In–In has closed from 4.01 to 3.43 Å."}], "run_times": ["r²SCAN+rVV10 single point in our DFT code (36 atoms): 12 s on 4 vCPUs (AMD EPYC).", "r²SCAN+rVV10 rough relaxations of the search, up to eight in turn, in our DFT code, 33 runs (36 atoms): 69 to 2,303 s each on 4 vCPUs (AMD EPYC 9755, AMD EPYC 9845).", "relaxations with a learned potential, and not DFT (36 atoms): 6 s on one shared H100.", "r²SCAN+rVV10 single point in our DFT code, 5 runs (144 atoms): 79 to 408 s each on 16 vCPUs (AMD EPYC, AMD EPYC 9755).", "r²SCAN+rVV10 relaxation in our DFT code, 25 runs (144 atoms): 312 to 2,047 s each on 16 vCPUs (AMD EPYC 9755).", "HSE06 single point in our DFT code (144 atoms): 15 s on one H200.", "HSE06 relaxation in our DFT code, 14 runs (144 atoms): 18 to 155 s each on one H100.", "HSE06 search for a lower electronic state in our DFT code, 3 runs (144 atoms): 61 to 89 s each on one H100.", "r²SCAN+rVV10 search for a lower electronic state in our DFT code, in which at least one calculation stopped for want of memory (144 atoms): 525 s on 16 vCPUs (Intel Xeon 6975P-C).", "r²SCAN+rVV10 search for a lower electronic state in our DFT code (144 atoms): 34 s on one H100.", "screened hybrid single point in our DFT code (144 atoms): 53 s on one H200.", "screened hybrid single point with a search for a lower electronic state in our DFT code, 3 runs (144 atoms): 95 to 211 s each on one H100.", "rev-vdW-DF2 single point in our DFT code (144 atoms): 48 s on 16 vCPUs (AMD EPYC).", "rev-vdW-DF2 relaxation with a search for a lower electronic state in our DFT code, 3 runs (144 atoms): 336 to 808 s each on 16 vCPUs (AMD EPYC 9755).", "r²SCAN+rVV10 spin–orbit single point in our DFT code (144 atoms): 18 s on one H200.", "r²SCAN+rVV10 spin–orbit single point with a search for a lower electronic state in our DFT code, 3 runs (144 atoms): 31 to 56 s each on one H100.", "r²SCAN+rVV10 search for a lower electronic state in our DFT code, 2 runs (144 atoms): 982 to 1,537 s each on 16 vCPUs (AMD EPYC 9755)."]}